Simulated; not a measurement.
{"material": "amorphous SiO₂/largely crystalline HfO₂ with an oxide layer of 50% Ba and 50% P", "family": "dipole layers between amorphous silica and largely crystalline hafnia", "design": {"dopant": "P", "codopant": "Ba", "share": 50}, "added_cations_1e14_per_cm2": {"Ba": 3.63, "P": 3.63}, "method": "Learned potentials made this structure. NEP89 quenched the two films, and PET-MAD relaxed them, and then, with every mass set to 25 u, melted the middle of the stack at 5000 K, held it at 3200 K for 4.5 ps, cooled it to 1400 K in 9 ps and then to 100 K, and relaxed it. r²SCAN at 500 eV (PAW, Γ point, dipole correction) then relaxed it for up to 12 steps, towards 0.12 eV/Å. Atoms tagged 0 stayed where the potentials put them, and those tagged 2 moved as one body. The undoped stacks' and crystalline oxides' values were calculated beforehand in the DFT code, with the same PAW files. A threshold shift is the vacuum step of a blank, which is the same stack with a layer of HfO₂, less this stack's. In trials with P alone, no chain of bonds joined the silica to the hafnia in 3 of 16 cells. The shift of such a cell is that of two separate faces with the oxide between them, and not of a bonded gate stack.", "check_against_measurements": "This method missed its check: for six elements, differences between mean shifts were 0.32 V off, where 0.25 was allowed and predicting no change gives 0.44. That supports a large change's direction, and not its size. The other quantities are unchecked. No measured shift was compared for Ba. No measured shift was compared for P.", "limits": "There is no silicon channel, gate metal or fixed charge, and the layer was put at the interface by hand. The potentials have no explicit long-range electrostatics. PET-MAD's energies favour large dipoles more than r²SCAN's do, so it probably exaggerates differences between layers. The slab's free faces can set its gap. The melt's height is fixed by an assumed volume for each oxide, which the added thickness mostly repeats.", "note": "This is one small glass. Its step scatters from glass to glass by 0.6 to 1.2 V, depending on the layer, so only the mean of many is a prediction. A state's shares are as the DFT code divides it among the atoms, and another division would give other shares.", "zero_of_the_shifts": "The blank only adds HfO₂ to HfO₂, which should shift nothing, yet its vacuum step lies 0.26 ± 0.05 V from that of the stack with no layer, for an unknown cause. So the zero of these shifts is unsure by about that much, and those from the blank were mostly more negative than the measured ones.", "threshold_shift_of_all_cells_V": {"mean": -0.84, "standard_error": 0.082, "cells": 128, "mean_from_the_stack_with_no_layer": -0.575}, "r2SCAN": {"vacuum_step_hafnia_less_silica_eV": -0.654, "slab_gap_eV": 3.958, "highest_filled_state_shares": {"O": 0.94, "Si": 0.06, "Hf": 0.0, "Ba": 0.0, "P": 0.0}, "lowest_empty_state_shares": {"O": 0.55, "Si": 0.04, "Hf": 0.35, "Ba": 0.06, "P": 0.01}, "threshold_shift_V": -0.769, "largest_force_left_eV_per_angstrom": 0.23, "dopants": {"Ba": {"effective_coordination_number": 4.99, "oxygen_bond_angstrom": 2.71, "share_of_its_oxygens_on_Si": 0.5, "share_of_its_oxygens_on_Hf": 0.22}, "P": {"effective_coordination_number": 3.91, "oxygen_bond_angstrom": 1.54, "share_of_its_oxygens_on_Si": 0.25, "share_of_its_oxygens_on_Hf": 0.44}}, "Si_O_Si_bridges": 42, "oxygens_on_one_Si": 12, "O_O_bonds": 0}, "structure_from_the_learned_potentials": {"cell_angstrom": [10.5, 10.5, 30.0], "elements": "O O Si O O O O O O Si Si O Si Si Si O O O Si O O O Si O O O Si Si O O Si O O O Si O Si O O Si O O O O O Si O Si O Si Si O O Si Si Si O O O O O Si O O O O Si Si O O O O Hf Hf O Hf O O Hf O Hf O O Hf Hf O Hf O Hf O O O O O O Hf O O O O O Hf O Hf O O Hf Hf O O Hf O O O O O O O O O Hf O O O O Hf O O Hf Hf Hf O O Hf O Hf Hf O O O O O Hf O O O Ba O O O Ba O P P Ba O P O O O O O O Ba O P", "tags": "1000010001111101010001000001111010010001110111011001110010010001001010101112121211112221212222111111221111212121222121221211221211112222222211221111111111111111111111", "positions_angstrom": [[5.269, 4.486, 10.13], [2.27, 1.735, 8.384], [4.449, 5.534, 6.186], [8.019, 7.15, 5.193], [8.524, 3.012, 6.418], [0.427, 4.422, 10.54], [5.318, 6.712, 5.445], [0.569, 9.319, 8.634], [6.514, 10.289, 7.684], [2.939, 0.833, 9.613], [0.214, 8.047, 11.874], [5.802, 8.446, 9.757], [0.404, 0.58, 11.287], [9.975, 2.256, 13.782], [6.81, 8.898, 8.501], [10.261, 9.582, 11.334], [5.598, 1.404, 5.821], [8.303, 9.106, 9.129], [6.651, 0.181, 6.086], [6.735, 7.722, 7.391], [9.37, 0.597, 7.837], [1.209, 8.235, 13.095], [8.494, 4.187, 7.531], [1.124, 5.967, 8.309], [9.398, 8.479, 6.884], [2.342, 7.92, 7.162], [1.857, 1.486, 6.796], [9.861, 3.272, 10.077], [4.078, 1.724, 10.488], [9.334, 7.263, 12.38], [7.633, 3.519, 12.115], [7.057, 4.287, 8.231], [3.281, 3.18, 21.045], [2.818, 5.676, 6.092], [5.484, 4.293, 8.576], [1.659, 2.6, 19.38], [4.62, 2.615, 6.318], [8.17, 0.663, 5.649], [8.886, 5.684, 7.114], [4.107, 5.231, 10.953], [8.454, 2.648, 13.255], [4.684, 6.714, 11.348], [1.88, 10.378, 6.564], [2.745, 5.47, 10.202], [10.375, 1.736, 10.291], [1.167, 5.752, 9.911], [4.791, 5.529, 7.781], [2.931, 1.841, 20.223], [4.921, 9.091, 12.04], [1.972, 9.331, 7.797], [1.638, 6.504, 6.842], [8.409, 3.25, 10.76], [0.276, 1.208, 12.782], [8.157, 6.439, 11.514], [9.27, 1.555, 6.514], [6.573, 7.714, 5.772], [0.804, 7.128, 10.664], [0.367, 1.914, 6.237], [4.869, 4.063, 5.586], [6.937, 7.608, 11.861], [4.868, 2.918, 7.92], [9.285, 6.987, 6.232], [3.149, 9.836, 8.789], [7.616, 5.113, 12.396], [9.59, 3.572, 8.559], [6.321, 9.27, 5.299], [4.529, 2.496, 11.929], [9.541, 9.507, 8.14], [1.978, 0.414, 10.884], [3.066, 2.214, 5.999], [3.031, 5.956, 17.283], [0.346, 6.641, 5.841], [6.36, 1.802, 19.492], [6.695, 7.015, 19.226], [5.241, 3.558, 18.916], [3.04, 0.689, 23.269], [1.084, 5.499, 19.187], [8.29, 9.781, 22.791], [4.9, 4.559, 20.705], [6.539, 7.376, 24.804], [10.209, 1.687, 19.382], [6.298, 0.612, 17.737], [9.926, 0.363, 20.791], [8.25, 4.192, 20.683], [10.04, 5.937, 23.28], [3.036, 4.563, 24.754], [8.294, 3.272, 24.377], [7.156, 6.375, 14.982], [4.792, 8.524, 24.375], [6.886, 0.445, 20.826], [1.292, 7.053, 22.988], [4.789, 1.808, 22.984], [4.791, 7.055, 22.986], [3.038, 9.813, 24.737], [6.641, 8.196, 20.767], [8.192, 9.352, 20.741], [10.081, 8.339, 20.982], [9.527, 1.204, 14.997], [10.098, 3.176, 20.773], [2.603, 0.604, 21.165], [10.039, 7.375, 24.803], [3.04, 5.936, 23.281], [6.461, 3.152, 21.044], [1.308, 4.306, 20.747], [4.745, 6.068, 19.213], [8.234, 2.506, 19.251], [6.539, 5.939, 23.278], [4.496, 4.696, 17.423], [10.044, 2.122, 24.797], [4.043, 1.333, 19.16], [8.29, 8.527, 24.375], [8.319, 5.626, 19.225], [8.295, 4.531, 22.798], [1.294, 1.807, 22.978], [1.286, 9.778, 22.79], [6.593, 5.662, 21.067], [6.542, 9.819, 24.747], [2.964, 5.673, 21.027], [4.796, 9.78, 22.791], [10.045, 4.565, 24.755], [1.37, 9.441, 20.457], [3.04, 2.119, 24.804], [6.359, 5.733, 17.271], [3.0, 8.393, 20.358], [4.786, 4.529, 22.798], [4.79, 3.272, 24.379], [10.01, 9.6, 16.219], [6.541, 4.566, 24.749], [2.798, 1.142, 17.491], [2.712, 6.805, 19.196], [9.975, 6.92, 19.564], [3.424, 2.928, 16.808], [8.289, 7.056, 22.986], [10.042, 0.688, 23.271], [6.54, 2.125, 24.8], [1.29, 8.522, 24.375], [6.54, 0.69, 23.272], [3.043, 7.373, 24.806], [10.04, 9.817, 24.746], [8.292, 1.807, 22.984], [6.248, 9.759, 15.659], [10.041, 5.63, 21.196], [1.293, 3.271, 24.376], [1.29, 4.527, 22.795], [1.422, 0.263, 18.817], [5.26, 4.636, 15.454], [8.356, 8.453, 14.628], [4.118, 10.28, 16.803], [8.438, 8.203, 18.959], [5.748, 8.606, 17.912], [6.345, 1.965, 15.024], [8.454, 6.183, 10.031], [5.574, 8.021, 11.257], [10.351, 0.55, 16.196], [2.51, 4.408, 14.575], [0.38, 3.46, 14.186], [5.648, 9.858, 17.066], [7.622, 4.004, 15.85], [6.166, 2.776, 12.103], [4.084, 1.743, 13.26], [3.872, 4.076, 12.101], [1.033, 8.006, 18.861], [1.382, 0.805, 15.956], [2.976, 9.895, 13.662], [9.892, 1.378, 17.396], [6.733, 5.216, 15.825]]}, "structure_after_r2SCAN": {"cell_angstrom": [10.5, 10.5, 30.0], "elements": "O O Si O O O O O O Si Si O Si Si Si O O O Si O O O Si O O O Si Si O O Si O O O Si O Si O O Si O O O O O Si O Si O Si Si O O Si Si Si O O O O O Si O O O O Si Si O O O O Hf Hf O Hf O O Hf O Hf O O Hf Hf O Hf O Hf O O O O O O Hf O O O O O Hf O Hf O O Hf Hf O O Hf O O O O O O O O O Hf O O O O Hf O O Hf Hf Hf O O Hf O Hf Hf O O O O O Hf O O O Ba O O O Ba O P P Ba O P O O O O O O Ba O P", "tags": "1000010001111101010001000001111010010001110111011001110010010001001010101112121211112221212222111111221111212121222121221211221211112222222211221111111111111111111111", "positions_angstrom": [[5.254, 4.508, 10.123], [2.27, 1.735, 8.384], [4.449, 5.534, 6.186], [8.019, 7.15, 5.193], [8.524, 3.012, 6.418], [0.411, 4.4, 10.565], [5.318, 6.712, 5.445], [0.569, 9.319, 8.634], [6.514, 10.289, 7.684], [2.91, 0.82, 9.617], [0.191, 8.054, 11.874], [5.778, 8.446, 9.728], [0.366, 0.566, 11.279], [9.714, 1.986, 13.837], [6.81, 8.898, 8.501], [10.214, 9.573, 11.318], [5.598, 1.404, 5.821], [8.302, 9.093, 9.128], [6.651, 0.181, 6.086], [6.735, 7.722, 7.391], [9.37, 0.597, 7.837], [1.222, 8.226, 13.051], [8.494, 4.187, 7.531], [1.124, 5.967, 8.309], [9.398, 8.479, 6.884], [2.342, 7.92, 7.162], [1.857, 1.486, 6.796], [9.829, 3.259, 10.084], [4.049, 1.703, 10.47], [9.317, 7.238, 12.372], [7.568, 3.475, 12.1], [7.057, 4.287, 8.231], [2.574, 2.968, 20.885], [2.818, 5.676, 6.092], [5.484, 4.293, 8.576], [0.967, 2.392, 19.194], [4.62, 2.615, 6.318], [8.17, 0.663, 5.649], [8.886, 5.684, 7.114], [4.06, 5.215, 10.934], [8.295, 2.545, 13.232], [4.626, 6.722, 11.29], [1.88, 10.378, 6.564], [2.704, 5.458, 10.181], [10.364, 1.726, 10.268], [1.12, 5.751, 9.913], [4.791, 5.529, 7.781], [2.226, 1.634, 20.06], [5.062, 9.037, 12.083], [1.972, 9.331, 7.797], [1.638, 6.504, 6.842], [8.371, 3.191, 10.756], [0.197, 1.225, 12.759], [8.229, 6.35, 11.461], [9.27, 1.555, 6.514], [6.573, 7.714, 5.772], [0.782, 7.13, 10.662], [0.367, 1.914, 6.237], [4.869, 4.063, 5.586], [6.957, 7.476, 11.712], [4.868, 2.918, 7.92], [9.285, 6.987, 6.232], [3.149, 9.836, 8.789], [7.662, 5.072, 12.381], [9.59, 3.572, 8.559], [6.321, 9.27, 5.299], [4.459, 2.478, 11.915], [9.541, 9.507, 8.14], [1.941, 0.402, 10.876], [3.066, 2.214, 5.999], [2.369, 5.762, 17.109], [0.346, 6.641, 5.841], [5.646, 1.599, 19.365], [5.991, 6.826, 19.054], [4.565, 3.372, 18.757], [2.323, 0.472, 23.097], [0.376, 5.293, 19.016], [7.572, 9.564, 22.618], [4.191, 4.367, 20.55], [5.821, 7.159, 24.632], [9.502, 1.455, 19.172], [5.669, 0.474, 17.55], [9.203, 0.155, 20.587], [7.548, 3.984, 20.506], [9.322, 5.72, 23.108], [2.318, 4.345, 24.582], [7.576, 3.055, 24.205], [5.904, 6.432, 14.622], [4.074, 8.306, 24.202], [6.188, 0.234, 20.664], [0.574, 6.836, 22.816], [4.071, 1.59, 22.812], [4.073, 6.838, 22.814], [2.32, 9.596, 24.565], [5.926, 7.995, 20.592], [7.488, 9.136, 20.58], [9.37, 8.116, 20.819], [9.05, 0.732, 14.732], [9.388, 2.953, 20.547], [1.878, 0.395, 20.991], [9.321, 7.158, 24.631], [2.322, 5.719, 23.108], [5.759, 2.945, 20.889], [0.594, 4.09, 20.57], [4.053, 5.868, 19.043], [7.51, 2.294, 19.036], [5.822, 5.722, 23.106], [3.828, 4.507, 17.279], [9.326, 1.905, 24.625], [3.361, 1.128, 19.015], [7.572, 8.309, 24.203], [7.596, 5.413, 19.044], [7.577, 4.314, 22.626], [0.576, 1.589, 22.806], [0.568, 9.561, 22.618], [5.886, 5.455, 20.896], [5.825, 9.601, 24.574], [2.255, 5.459, 20.838], [4.078, 9.562, 22.619], [9.327, 4.348, 24.583], [0.654, 9.228, 20.288], [2.322, 1.902, 24.632], [5.638, 5.667, 17.018], [2.288, 8.19, 20.181], [4.068, 4.312, 22.626], [4.072, 3.055, 24.207], [9.341, 9.195, 16.107], [5.823, 4.348, 24.576], [2.127, 0.978, 17.336], [2.001, 6.605, 19.018], [9.268, 6.716, 19.39], [2.741, 2.748, 16.669], [7.571, 6.838, 22.814], [9.324, 0.47, 23.099], [5.822, 1.908, 24.628], [0.573, 8.305, 24.203], [5.822, 0.473, 23.1], [2.325, 7.156, 24.634], [9.322, 9.599, 24.574], [7.574, 1.589, 22.812], [5.59, 9.664, 15.451], [9.32, 5.401, 21.013], [0.575, 3.054, 24.204], [0.573, 4.31, 22.623], [0.706, 0.07, 18.661], [4.626, 4.319, 15.335], [7.651, 8.228, 14.449], [3.479, 10.134, 16.634], [7.729, 8.001, 18.792], [5.108, 8.469, 17.697], [6.207, 1.937, 15.063], [8.621, 6.049, 10.01], [5.587, 7.961, 11.211], [9.727, 0.128, 16.061], [2.069, 4.214, 14.349], [0.006, 3.065, 14.638], [5.008, 9.732, 16.875], [7.107, 4.313, 15.417], [6.078, 2.8, 12.056], [4.003, 1.7, 13.224], [3.787, 4.044, 12.053], [0.319, 7.802, 18.687], [0.75, 0.398, 15.888], [3.05, 9.758, 13.73], [9.139, 1.025, 17.164], [5.934, 5.238, 15.532]]}, "run_times": ["melt and quench of 2 cells with the learned potential PET-MAD, 64 runs (166 atoms): 2,567 to 7,205 s each on 4 vCPUs (AMD EPYC, Intel Xeon).", "r²SCAN relaxation, 128 runs (166 atoms): 124 to 1,775 s each on 16 vCPUs (AMD EPYC, Intel Xeon).", "HSE06 single point, 4 runs (166 atoms): 391 to 830 s each on 16 vCPUs (AMD EPYC)."]}